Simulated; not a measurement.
{"formula": "CaRh4Sb2", "space_group": "P4_2/mnm", "property": "electric field gradients and quadrupole couplings", "method": {"name": "r²SCAN", "program": "dft", "known_error": "In our tests on 74 crystals, 83 quadrupole couplings of various elements lay typically 10% from the measured ones, and within 25% four times in five, though small ones can be far off."}, "notes": ["The gradients are for atoms at rest. Vzz is the tensor's principal value of largest size. A coupling is the size of eQVzz/h, for the isotope's tabulated quadrupole moment Q (Stone, IAEA, INDC(NDS)-0833, 2021).", "Spin–orbit coupling is left out, which can move the gradients at and beside Sb. In our tests it moved some heavy elements' by next to nothing, and Bi's in Bi₂Se₃ by over half."], "caution": "Some of these results are doubtful; see the notes after them.", "structure": {"cell": {"a": 8.001, "c": 4.032}, "sites": [["Ca", "2a", 0, 0, 0], ["Rh", "8i", 0.1545, 0.5768, 0], ["Sb", "4f", 0.2721, 0.2721, 0]], "relaxed_in": "r²SCAN", "starting_structure": "a calculated one from the Alexandria database"}, "values": {"sites": {"Ca": {"Vzz_1e21_V_per_m2": -1.51, "asymmetry": 0.63, "isotope": "43Ca", "quadrupole_coupling_size_MHz": 1.49, "highest_NQR_line_MHz": 0.306}, "Rh": {"Vzz_1e21_V_per_m2": -3.24, "asymmetry": 0.94}, "Sb": {"Vzz_1e21_V_per_m2": 8.24, "asymmetry": 0.23, "Vzz_axis": "at right angles to c", "isotope": "121Sb", "quadrupole_coupling_size_MHz": 108, "highest_NQR_line_MHz": 32.1}}}, "ground_state": {"method": "r²SCAN", "program": "dft", "energy_above_hull_meV_per_atom": 40, "magnetic_order": "none"}, "notes_on_the_results": {"notes": ["By Löwdin's projections, Sb's p orbital along the axis of Vzz holds 1.16 electrons, and the two across it 1.13 each on average. These counts move charge from anions to cations, so they compare only between sites with like neighbours, and to about 0.03 electron. In our tests an imbalance of under 0.2 electron followed the gradient poorly.", "At Ca and Rh, a coarser mesh of k-points may change the gradient by up to a quarter, or by 0.04 × 10²¹ V/m² where it is small.", "Where the asymmetry is near 1, Vzz's sign and axis say little."]}, "run_times": {"this_property": ["r²SCAN single point with electric field gradients (14 atoms, 704 k-points): 10 s on 16 vCPUs (AMD EPYC).", "r²SCAN single point with electric field gradients (14 atoms, 350 k-points): 25 s on 4 vCPUs (AMD EPYC).", "r²SCAN single point (14 atoms, 350 k-points): 41 s on 4 vCPUs (AMD EPYC).", "Together these used 7.1 vCPU-minutes."]}}